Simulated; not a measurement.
{"material": "amorphous SiO₂/largely crystalline HfO₂ with an oxide layer of 75% Ba and 25% V", "family": "dipole layers between amorphous silica and largely crystalline hafnia", "design": {"dopant": "V", "codopant": "Ba", "share": 75}, "added_cations_1e14_per_cm2": {"Ba": 5.44, "V": 1.81}, "method": "Learned potentials made this structure. NEP89 quenched the two films, and PET-MAD relaxed them, and then, with every mass set to 25 u, melted the middle of the stack at 5000 K, held it at 3200 K for 4.5 ps, cooled it to 1400 K in 9 ps and then to 100 K, and relaxed it. r²SCAN at 500 eV (PAW, Γ point, dipole correction) then relaxed it for up to 12 steps, towards 0.12 eV/Å. Atoms tagged 0 stayed where the potentials put them, and those tagged 2 moved as one body. The undoped stacks' and crystalline oxides' values were calculated beforehand in the DFT code, with the same PAW files. A threshold shift is the vacuum step of a blank, which is the same stack with a layer of HfO₂, less this stack's.", "check_against_measurements": "This method missed its check: for six elements, differences between mean shifts were 0.32 V off, where 0.25 was allowed and predicting no change gives 0.44. That supports a large change's direction, and not its size. The other quantities are unchecked. No measured shift was compared for Ba. No measured shift was compared for V.", "limits": "There is no silicon channel, gate metal or fixed charge, and the layer was put at the interface by hand. The potentials have no explicit long-range electrostatics. PET-MAD's energies favour large dipoles more than r²SCAN's do, so it probably exaggerates differences between layers. The slab's free faces can set its gap. The melt's height is fixed by an assumed volume for each oxide, which the added thickness mostly repeats.", "note": "This is one small glass. Its step scatters from glass to glass by 0.6 to 1.2 V, depending on the layer, so only the mean of many is a prediction. A state's shares are as the DFT code divides it among the atoms, and another division would give other shares.", "zero_of_the_shifts": "The blank only adds HfO₂ to HfO₂, which should shift nothing, yet its vacuum step lies 0.26 ± 0.05 V from that of the stack with no layer, for an unknown cause. So the zero of these shifts is unsure by about that much, and those from the blank were mostly more negative than the measured ones.", "threshold_shift_of_all_cells_V": {"mean": -1.229, "standard_error": 0.091, "cells": 128, "mean_from_the_stack_with_no_layer": -0.965}, "r2SCAN": {"vacuum_step_hafnia_less_silica_eV": -0.221, "slab_gap_eV": 2.945, "highest_filled_state_shares": {"O": 0.94, "Si": 0.0, "Hf": 0.06, "Ba": 0.0, "V": 0.0}, "lowest_empty_state_shares": {"O": 0.25, "Si": 0.0, "Hf": 0.03, "Ba": 0.01, "V": 0.7}, "threshold_shift_V": -1.454, "largest_force_left_eV_per_angstrom": 0.106, "dopants": {"Ba": {"effective_coordination_number": 6.15, "oxygen_bond_angstrom": 2.76, "share_of_its_oxygens_on_Si": 0.38, "share_of_its_oxygens_on_Hf": 0.69}, "V": {"effective_coordination_number": 3.79, "oxygen_bond_angstrom": 1.719, "share_of_its_oxygens_on_Si": 0.0, "share_of_its_oxygens_on_Hf": 0.78}}, "Si_O_Si_bridges": 45, "oxygens_on_one_Si": 7, "O_O_bonds": 0}, "structure_from_the_learned_potentials": {"cell_angstrom": [10.5, 10.5, 30.0], "elements": "O O O Si O O O Si Si Si O O O O Si O O O O O O O O O O Si Si O O O Si Si O Si O O Si O O O Si Si Si O Si O O Si O O O O O O O O Si O Si O O Si Si O Si O Si Si O Si O O O Hf O O Hf O O Hf O O O Hf O O Hf Hf Hf O O Hf Hf O O O Hf Hf O O O O O O O Hf O Hf Hf Hf O O O O O O O Hf O O Hf O O Hf O Hf O O O Hf Hf O Hf O O O O O O O O Hf Hf O O O Ba O O O Ba O Ba O V O V Ba O O Ba O Ba", "tags": "1001110110101101100000101001101011100010000010100111001000101100001101112212211111121222211122112122221221111212122211112211211111112121122221211111111111111111111", "positions_angstrom": [[9.996, 9.27, 14.212], [8.244, 7.063, 5.229], [1.873, 1.411, 7.048], [3.394, 4.023, 13.376], [0.734, 5.097, 11.798], [2.385, 6.406, 10.24], [1.326, 9.439, 7.317], [7.357, 6.335, 11.207], [9.732, 2.48, 9.728], [7.905, 9.722, 8.524], [0.466, 8.753, 17.946], [9.821, 8.393, 6.507], [7.682, 9.88, 16.624], [2.214, 2.973, 12.9], [4.308, 3.884, 6.437], [6.462, 7.751, 11.368], [5.301, 3.355, 10.43], [9.495, 9.501, 8.854], [7.973, 9.884, 5.313], [5.726, 4.216, 5.714], [7.394, 2.097, 5.581], [3.8, 10.243, 7.542], [1.137, 10.48, 15.704], [7.485, 3.846, 7.63], [7.596, 5.947, 9.598], [7.238, 3.66, 6.018], [0.405, 1.994, 6.797], [0.447, 2.282, 10.839], [6.463, 5.143, 11.909], [1.698, 5.361, 7.784], [6.13, 9.296, 11.015], [2.68, 9.256, 8.165], [2.715, 3.881, 10.178], [3.03, 9.881, 11.135], [8.519, 1.509, 10.316], [7.784, 0.582, 7.643], [1.443, 4.853, 6.253], [3.001, 4.612, 5.743], [4.873, 3.342, 13.111], [8.394, 4.509, 5.239], [8.338, 4.94, 8.488], [3.43, 1.327, 7.438], [1.965, 6.646, 8.723], [0.536, 7.417, 8.78], [10.067, 0.392, 13.942], [4.382, 4.26, 8.041], [9.227, 4.021, 9.556], [0.031, 8.687, 7.91], [7.431, 8.528, 7.486], [2.268, 9.575, 9.714], [4.583, 9.563, 10.839], [8.59, 6.558, 12.191], [0.649, 3.451, 6.16], [0.347, 5.81, 5.45], [6.708, 10.476, 11.994], [4.195, 2.248, 6.35], [9.213, 5.822, 5.765], [9.158, 5.789, 7.392], [5.926, 3.625, 11.893], [9.852, 1.128, 5.917], [3.324, 5.26, 12.333], [1.551, 1.808, 11.96], [8.248, 0.815, 6.09], [3.086, 7.684, 8.104], [8.273, 8.459, 6.07], [10.147, 2.132, 8.193], [2.183, 5.076, 11.178], [4.053, 3.402, 9.402], [3.798, 1.894, 8.91], [7.826, 1.178, 11.778], [2.538, 9.096, 12.408], [6.867, 9.7, 9.672], [9.204, 1.082, 22.495], [5.281, 9.918, 23.196], [3.364, 5.759, 17.295], [4.007, 2.776, 24.394], [5.48, 6.239, 22.884], [5.682, 2.728, 20.761], [0.358, 10.241, 20.557], [4.514, 4.348, 20.162], [5.714, 6.66, 15.803], [9.539, 7.97, 22.103], [2.978, 0.945, 19.376], [2.9, 7.801, 24.14], [8.956, 0.67, 12.756], [1.112, 4.452, 22.701], [5.374, 2.706, 22.853], [7.834, 1.039, 24.032], [0.443, 6.448, 22.683], [8.096, 2.18, 19.952], [5.843, 0.518, 18.452], [6.627, 0.675, 20.256], [2.66, 4.454, 24.003], [3.461, 9.756, 24.589], [8.903, 3.989, 22.187], [7.182, 6.899, 21.788], [0.042, 2.65, 22.96], [9.002, 9.213, 18.07], [6.08, 8.187, 23.685], [6.929, 6.026, 24.381], [3.866, 4.359, 22.358], [6.395, 4.424, 22.476], [9.758, 0.69, 17.798], [8.794, 9.56, 23.994], [1.206, 8.396, 23.231], [0.685, 8.481, 15.935], [0.512, 5.484, 17.858], [9.978, 1.316, 19.711], [7.642, 4.021, 20.535], [8.055, 7.66, 23.555], [5.89, 1.416, 15.794], [9.203, 2.709, 24.513], [0.723, 6.517, 15.059], [1.529, 2.784, 24.566], [1.631, 6.21, 24.444], [1.184, 0.793, 23.025], [5.906, 9.395, 21.01], [0.552, 1.732, 16.541], [0.909, 0.822, 13.071], [2.657, 8.185, 15.938], [10.292, 9.889, 22.432], [3.934, 7.829, 22.482], [0.715, 3.608, 15.761], [1.763, 5.247, 16.156], [6.218, 0.096, 24.771], [6.264, 7.556, 20.035], [6.366, 4.951, 19.298], [0.232, 2.792, 20.884], [2.645, 1.882, 16.835], [4.316, 7.469, 16.833], [0.682, 4.537, 19.767], [9.109, 4.8, 19.43], [7.966, 4.352, 23.879], [9.681, 1.56, 14.988], [6.497, 0.977, 22.467], [0.983, 6.253, 20.733], [3.26, 4.449, 14.891], [6.728, 2.791, 24.362], [9.359, 6.085, 23.891], [3.884, 0.979, 22.518], [4.085, 6.067, 24.402], [9.013, 5.983, 17.656], [2.76, 1.175, 24.164], [4.848, 6.252, 20.778], [4.833, 8.014, 18.684], [9.228, 7.714, 16.532], [3.38, 0.097, 14.568], [4.428, 3.084, 18.44], [2.823, 1.0, 11.367], [5.082, 9.42, 16.124], [9.583, 4.247, 13.884], [8.245, 4.989, 16.242], [5.666, 4.131, 16.4], [0.797, 2.575, 18.483], [6.12, 0.116, 16.782], [7.166, 2.608, 12.225], [2.854, 2.316, 18.512], [7.477, 7.925, 14.612], [7.936, 7.503, 18.803], [8.296, 10.183, 19.76], [0.417, 7.693, 12.046], [2.594, 3.93, 19.721], [2.448, 8.626, 19.981]]}, "structure_after_r2SCAN": {"cell_angstrom": [10.5, 10.5, 30.0], "elements": "O O O Si O O O Si Si Si O O O O Si O O O O O O O O O O Si Si O O O Si Si O Si O O Si O O O Si Si Si O Si O O Si O O O O O O O O Si O Si O O Si Si O Si O Si Si O Si O O O Hf O O Hf O O Hf O O O Hf O O Hf Hf Hf O O Hf Hf O O O Hf Hf O O O O O O O Hf O Hf Hf Hf O O O O O O O Hf O O Hf O O Hf O Hf O O O Hf Hf O Hf O O O O O O O O Hf Hf O O O Ba O O O Ba O Ba O V O V Ba O O Ba O Ba", "tags": "1001110110101101100000101001101011100010000010100111001000101100001101112212211111121222211122112122221221111212122211112211211111112121122221211111111111111111111", "positions_angstrom": [[10.036, 9.316, 14.068], [8.244, 7.063, 5.229], [1.873, 1.411, 7.048], [3.435, 4.068, 13.333], [0.769, 5.115, 11.778], [2.414, 6.424, 10.227], [1.326, 9.439, 7.317], [7.369, 6.378, 11.164], [9.736, 2.494, 9.717], [7.905, 9.722, 8.524], [0.528, 9.093, 17.724], [9.821, 8.393, 6.507], [7.796, 10.185, 16.404], [2.281, 2.995, 12.848], [4.308, 3.884, 6.437], [6.428, 7.761, 11.337], [5.355, 3.365, 10.399], [9.495, 9.501, 8.854], [7.973, 9.884, 5.313], [5.726, 4.216, 5.714], [7.394, 2.097, 5.581], [3.8, 10.243, 7.542], [0.931, 10.779, 15.284], [7.485, 3.846, 7.63], [7.581, 5.966, 9.559], [7.238, 3.66, 6.018], [0.405, 1.994, 6.797], [0.509, 2.378, 10.742], [6.55, 5.144, 11.891], [1.698, 5.361, 7.784], [6.116, 9.316, 11.0], [2.68, 9.256, 8.165], [2.763, 3.902, 10.185], [3.057, 9.94, 11.095], [8.558, 1.508, 10.327], [7.784, 0.582, 7.643], [1.443, 4.853, 6.253], [3.001, 4.612, 5.743], [4.911, 3.388, 13.066], [8.394, 4.509, 5.239], [8.338, 4.94, 8.488], [3.43, 1.327, 7.438], [1.965, 6.646, 8.723], [0.536, 7.417, 8.78], [10.194, 0.485, 13.934], [4.382, 4.26, 8.041], [9.217, 4.033, 9.552], [0.031, 8.687, 7.91], [7.431, 8.528, 7.486], [2.253, 9.601, 9.704], [4.587, 9.586, 10.728], [8.626, 6.659, 12.094], [0.649, 3.451, 6.16], [0.347, 5.81, 5.45], [6.675, 10.497, 11.988], [4.195, 2.248, 6.35], [9.213, 5.822, 5.765], [9.158, 5.789, 7.392], [5.984, 3.635, 11.863], [9.852, 1.128, 5.917], [3.36, 5.316, 12.309], [1.6, 1.879, 11.85], [8.248, 0.815, 6.09], [3.086, 7.684, 8.104], [8.273, 8.459, 6.07], [10.147, 2.132, 8.193], [2.216, 5.104, 11.166], [4.084, 3.398, 9.402], [3.798, 1.894, 8.91], [7.864, 1.16, 11.797], [2.606, 9.184, 12.394], [6.907, 9.712, 9.692], [9.163, 1.429, 22.202], [5.24, 10.266, 22.903], [3.358, 6.169, 17.048], [3.966, 3.123, 24.1], [5.439, 6.586, 22.59], [5.642, 3.08, 20.457], [0.317, 10.567, 20.264], [4.458, 4.699, 19.872], [5.719, 6.957, 15.52], [9.5, 8.316, 21.806], [2.976, 1.322, 19.257], [2.859, 8.149, 23.847], [8.958, 0.584, 12.755], [1.071, 4.799, 22.407], [5.333, 3.053, 22.56], [7.793, 1.386, 23.738], [0.402, 6.795, 22.39], [8.045, 2.534, 19.652], [5.835, 0.844, 18.143], [6.587, 1.018, 19.966], [2.619, 4.802, 23.71], [3.42, 10.104, 24.295], [8.863, 4.326, 21.891], [7.141, 7.242, 21.493], [0.001, 2.997, 22.667], [9.056, 9.5, 17.885], [6.038, 8.534, 23.392], [6.888, 6.374, 24.088], [3.825, 4.706, 22.065], [6.353, 4.772, 22.183], [9.755, 0.994, 17.575], [8.753, 9.907, 23.701], [1.165, 8.744, 22.937], [0.742, 8.716, 15.737], [0.504, 5.773, 17.618], [9.923, 1.653, 19.468], [7.578, 4.359, 20.262], [8.014, 8.008, 23.262], [6.05, 1.759, 15.535], [9.162, 3.056, 24.22], [0.932, 6.809, 14.857], [1.488, 3.132, 24.272], [1.589, 6.557, 24.151], [1.143, 1.14, 22.732], [5.857, 9.741, 20.711], [0.498, 2.041, 16.316], [0.903, 0.867, 12.859], [2.738, 8.735, 15.746], [10.25, 10.236, 22.139], [3.893, 8.176, 22.189], [0.664, 3.884, 15.553], [1.786, 5.473, 15.988], [6.177, 0.443, 24.478], [6.251, 7.902, 19.75], [6.328, 5.273, 18.978], [0.22, 3.116, 20.614], [2.557, 1.964, 16.642], [4.355, 7.834, 16.543], [0.651, 4.869, 19.548], [9.087, 5.121, 19.199], [7.925, 4.7, 23.586], [9.658, 1.829, 14.739], [6.456, 1.325, 22.174], [0.964, 6.608, 20.446], [3.285, 4.485, 14.846], [6.687, 3.138, 24.068], [9.318, 6.432, 23.598], [3.843, 1.327, 22.224], [4.044, 6.414, 24.109], [8.993, 6.26, 17.438], [2.718, 1.522, 23.871], [4.82, 6.598, 20.468], [4.868, 8.38, 18.374], [9.295, 7.962, 16.354], [3.402, 0.444, 14.431], [4.341, 3.399, 18.135], [2.888, 1.067, 11.288], [5.239, 9.736, 15.791], [9.466, 4.346, 13.706], [8.264, 5.24, 16.023], [5.718, 4.451, 16.209], [0.788, 2.894, 18.237], [6.237, 0.44, 16.5], [7.207, 2.61, 12.205], [2.795, 2.599, 18.281], [7.52, 8.255, 14.401], [7.938, 7.815, 18.56], [8.267, 10.523, 19.528], [0.489, 7.761, 12.062], [2.552, 4.274, 19.418], [2.485, 8.971, 19.749]]}, "run_times": ["melt and quench of 2 cells with the learned potential PET-MAD, 64 runs (163 atoms): 2,195 to 5,053 s each on 4 vCPUs (AMD EPYC, Intel Xeon).", "r²SCAN relaxation, 128 runs (163 atoms): 127 to 901 s each on 16 vCPUs (AMD EPYC, Intel Xeon).", "HSE06 single point, 4 runs (163 atoms): 440 to 866 s each on 16 vCPUs (AMD EPYC, Intel Xeon)."]}